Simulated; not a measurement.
{"formula": "Zr2CoCu", "space_group": "Amm2", "property": "orbital make-up of the electronic states", "method": {"name": "r²SCAN, with Löwdin's projections of the states", "program": "our DFT code", "known_error": "In our tests on 61 crystals, our DFT code and VASP agreed within 0.05 eV on a centre and 1 point on a share nine times in ten, but another choice of orbitals often changes a share by 10 to 60% of itself, and typically moves a centre by 0.1 eV, or by 0.3 for an early metal's d and 0.7 for a metal's p."}, "notes": ["Our DFT code projects the states on free atoms' orbitals, made orthogonal by Löwdin's method, and our own script averages over energy, so counts and shares are approximate.", "A shell's centre is the mean energy of the middle 80% of its filled states, over all its element's atoms, and its marks are the means around their 10% and 90% points. Its count includes its share of the bonds, so a formally empty shell has one too.", "Energies are from the Fermi level, and states are counted down to −12 eV, or −17 for Zr 4d. A shell may have gaps between its marks, so its centre is a mean and needn't be a level. Weight in a distant band can pull a mark far out, and the centre too.", "Densities of states are of both spins, and are converged to about 5%, except beside narrow peaks and in dips. Those at the Fermi level are averaged over about 0.1 eV, so beside a steep edge they take in its tail.", "The rest of the states lies in shells that aren't named, such as most elements' outer s, or in no orbital, as between the atoms. Most metals' empty p shells aren't projected on, so their neighbours' counts and shares take in part of that weight.", "The remaining notes are on the crystal's structure and ground state.", "r²SCAN puts the magnetic metals Cr, Fe and Co too low in energy beside many of their compounds, so one that has been made can seem unstable, most of all where that element is among its competing phases.", "r²SCAN can give a metal moments that are too large, or that the real one lacks, and can choose the wrong order."], "caution": "The crystal's structure or ground state is in some doubt; see the notes after the results.", "values": {"filled_shells": {"Zr 4d": {"electrons_per_atom": 3.2, "centre_eV": -2.06, "lower_mark_eV": -4.4, "upper_mark_eV": -0.4}, "Co 3d": {"electrons_per_atom": 7.8, "centre_eV": -2.07, "lower_mark_eV": -3.4, "upper_mark_eV": -1.1}, "Cu 3d": {"electrons_per_atom": 9.6, "centre_eV": -3.86, "lower_mark_eV": -4.3, "upper_mark_eV": -2.8}}, "states_at_the_fermi_level_per_eV_per_atom": 0.59, "mean_states_per_eV_per_atom_in_ranges_from_the_fermi_level": {"−1.5 to 0 eV": 0.93, "−0.3 to 0 eV": 0.61, "0 to 0.3 eV": 0.76, "0 to 1.5 eV": 0.93}, "shares_at_the_fermi_level_percent": {"Zr 4d": 62, "Co 3d": 14, "Cu 3d": 4, "the rest": 21}, "states_at_the_fermi_level_per_eV_per_atom_of_its_element": {"Zr 4d": 0.73, "Co 3d": 0.32, "Cu 3d": 0.093}}, "structure": {"cell": {"a": 4.171, "b": 3.255, "c": 10.025}, "sites": [["Zr", "2a", 0, 0, 0], ["Zr", "2b", 0.5, 0, 0.28], ["Co", "2a", 0, 0, 0.7227], ["Cu", "2b", 0.5, 0, 0.5598]], "relaxed_in": "r²SCAN", "starting_structure": "a calculated one, made by putting other elements into a structure from the Materials Project or the Crystallography Open Database and relaxing it with the learned potential PET-OMat"}, "ground_state": {"method": "r²SCAN", "program": "our DFT code", "energy_above_hull_meV_per_atom": 44, "magnetic_order": "antiferromagnetic"}, "notes_on_the_results": {"notes": ["Within 1.5 eV of the Fermi level the density of states, per eV and atom and averaged over about 0.1 eV, is highest (1.91) at the lower end of that range. Within 1.5 eV of the Fermi level it is lowest (0.54) at −0.10 eV.", "The remaining notes are on the crystal's structure and ground state.", "Another structure of this formula, one from OQMD in space group P2_1/m, lies 5 meV per atom below the crystal."]}, "run_times": {"this_property": ["Our DFT code, r²SCAN single point with density of states (8 atoms, 11×11×11 k-mesh, 21×21×21 k-mesh for the density of states, spin-polarised): 2.7 min on 16 vCPUs (AMD EPYC)."]}}